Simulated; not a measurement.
{"formula": "Rb2NaAl3F12", "space_group": "R-3m", "property": "spin–orbit splittings at the band edges", "method": {"name": "r²SCAN with spin–orbit coupling", "program": "dft", "known_error": "In our tests on 11 semiconductors with no atom heavier than tellurium, r²SCAN's split-off energies were typically 5% under the measured ones (in Carrier and Wei, arXiv:cond-mat/0403409), while its gaps are usually too narrow, and its spin splittings have had only one test against measurement (Sakano et al., arXiv:1205.3005)."}, "notes": ["The bands, and so the gap, were made self-consistent with spin–orbit coupling, with no atom moved.", "The crystal has an inversion, which with time reversal keeps every level twofold, so no band's spins are split.", "Coordinates of k are in the reciprocal axes of the conventional cell.", "The remaining notes are on the crystal's structure and ground state.", "The gap of a halide in r²SCAN is typically 25 to 35% too narrow, by our tests."], "caution": "The crystal's structure or ground state is in some doubt; see the notes after the results.", "structure": {"cell": {"a": 7.002, "c": 17.628}, "sites": [["Rb", "6c", 0, 0, 0.3768], ["Na", "3a", 0, 0, 0], ["Al", "9d", 0.5, 0, 0.5], ["F", "18h", 0.1258, 0.8742, 0.1691], ["F", "18h", 0.1619, 0.8381, 0.9331]], "relaxed_in": "r²SCAN", "starting_structure": "a calculated one from the Alexandria database"}, "values": {"r²SCAN_gap_without_the_coupling_eV": 7.79, "r²SCAN_gap_with_the_coupling_eV": 7.79, "valence_top_at": "zone-boundary point k = (0, 0.5, 1)", "conduction_bottom_at": "Γ", "valence_spin_splitting_meV": 0, "valence_spin_splitting_coefficient_α_eV_Å": 0, "conduction_spin_splitting_meV": 0, "conduction_spin_splitting_coefficient_α_eV_Å": 0}, "ground_state": {"method": "r²SCAN", "program": "dft", "energy_above_hull_meV_per_atom": 7, "magnetic_order": "none"}, "notes_on_the_results": {"notes": ["Without the coupling, neither edge is a threefold level that lies clear of the other bands, so no split-off energy is given.", "The remaining notes are on the crystal's structure and ground state.", "The crystal lies 7 meV per atom above another structure of this formula, one from the Materials Project in space group P2_1/m."]}, "run_times": {"this_property": ["r²SCAN+SOC single point with band energies (18 atoms, 50 k-points, with a search for the band edges over many further k-points): 12 s on 16 vCPUs (Intel Xeon)."]}}